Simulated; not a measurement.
{"formula": "Mg2PdIn", "space_group": "P4/mmm", "property": "electron–phonon coupling and superconductivity", "method": {"name": "Harmonic phonons and their coupling to the electrons by linear response in r²SCAN, without spin–orbit coupling, and then the isotropic Eliashberg equations, with an assumed μ* of 0.13, the conventional value (arXiv:cond-mat/9604124), which we take at the phonons' root mean square energy", "program": "dft", "known_error": "In our tests on 39 superconductors it gave 0.3 to 5.5 times the measured transition temperature, and typically 1.3 times, on 20 its λ was typically 1.5 times the value inferred from experiment, and a few metals that hardly superconduct, or don't, got transitions of up to 12 K."}, "notes": ["The mesh of phonons stands for a supercell 12 Å wide. The electrons' smearing of 0.4 eV, with which the phonons were calculated, can hide a weak charge-density wave. For the sums over the Fermi surface, the phonons and their coupling were interpolated onto a much denser mesh.", "With an eighth of the points on the mesh for the Fermi surface, λ comes out within 1%. The full mesh's density of states is within 3% of the converged one. The phonons' own mesh wasn't refined. At q = (0, 0, 0.5), q = (0.5, 0, 0.5) and q = (0.5, 0.5, 0.5) in the reciprocal axes of the cell that is given, where a distortion would double the primitive cell, the phonons are merely interpolated, so an instability there could be missed.", "A transition temperature of zero means that none was found down to 0.1 K."], "structure": {"cell": {"a": 3.169, "c": 7.564}, "sites": [["Mg", "2g", 0, 0, 0.2069], ["Pd", "1c", 0.5, 0.5, 0], ["In", "1d", 0.5, 0.5, 0.5]], "relaxed_in": "r²SCAN", "starting_structure": "a calculated one from the Alexandria database"}, "values": {"electron_phonon_coupling_lambda": 0.26, "lambda_by_the_element_that_moves": {"Mg": 0.06, "Pd": 0.09, "In": 0.11}, "three_lowest_branches_share_of_lambda_percent": 48, "most_strongly_coupled_share_of_the_zone_that_gives_half_of_lambda_percent": 39, "superconducting_temperature_K": 0.0, "superconducting_temperature_at_other_mu_star_K": {"0.10": 0, "0.16": 0}, "superconducting_temperature_anisotropic_K": 0.0, "sommerfeld_coefficient_with_phonon_enhancement_mJ_per_K2_per_mol_of_formula_units": 2.9, "states_of_both_spins_at_fermi_level_per_eV_per_atom": 0.25, "plasma_energy_eV": 7.1, "root_mean_square_fermi_speed_1e6_m_per_s": 1.22, "coupling_weighted_logarithmic_mean_phonon_energy_meV": 12, "coupling_weighted_root_mean_square_phonon_energy_meV": 16, "lambda_times_mean_square_phonon_energy_meV2": 69, "phonon_energy_below_which_half_of_lambda_lies_meV": 11, "highest_phonon_energy_meV": 35}, "ground_state": {"method": "r²SCAN", "program": "dft", "energy_above_hull_meV_per_atom": 0, "magnetic_order": "none"}, "run_times": {"this_property": ["r²SCAN single point (4 atoms, 147 k-points): 5 s on 4 vCPUs (Intel Xeon).", "r²SCAN relaxation (4 atoms, 486 k-points, 9 steps): 25 s on 4 vCPUs (Intel Xeon).", "r²SCAN relaxation (4 atoms, 2,700 k-points, 5 steps): 21 s on 16 vCPUs (Intel Xeon).", "r²SCAN DFPT electron–phonon coupling with its ground state, Boltzmann resistivity and Eliashberg equations (4 atoms, 432 k-points, 16-point q-mesh, 16,000-point fine k- and q-mesh): 15 min on 16 vCPUs (Intel Xeon).", "Together these used 4.0 vCPU-hours."]}}